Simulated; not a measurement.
{"formula": "Sr6La3Cu3Ti3O20", "space_group": "Cm", "property": "band gap", "method": {"name": "HSE06, without phonons or spin–orbit coupling", "program": "dft", "known_error": "In our tests on nine magnetic oxides of copper, HSE06's gap was always wider than the measured one, by 1.4 eV on average."}, "notes": ["Whether the gap is direct is judged in the zone of the magnetic cell, which is twice as large as the crystal's primitive cell and folds its bands.", "HSE06 can hold up moments and open a false gap in a compound of more than divalent copper that is really a metal.", "The remaining notes are on the crystal's structure and ground state.", "r²SCAN can choose the wrong magnetic order, or give one to a crystal that really has none."], "values": {"band_gap_eV": 1.66, "gap_type": "indirect", "least_direct_gap_eV": 1.74, "sizes_of_the_largest_moments_within_atomic_spheres_μB": {"Cu": 1.0, "O": 0.16}}, "structure": {"cell": {"a": 20.599, "b": 3.882, "c": 11.622, "beta": 100.82}, "sites": [["Sr", "2a", 0, 0, 0], ["Sr", "2a", 0.0018, 0, 0.3234], ["Sr", "2a", 0.0059, 0, 0.6683], ["Sr", "2a", 0.1835, 0, 0.4046], ["Sr", "2a", 0.187, 0, 0.7069], ["Sr", "2a", 0.8221, 0, 0.9427], ["La", "2a", 0.1877, 0, 0.0626], ["La", "2a", 0.8244, 0, 0.5928], ["La", "2a", 0.8257, 0, 0.2778], ["Cu", "2a", 0.4062, 0, 0.1335], ["Cu", "2a", 0.4147, 0, 0.4674], ["Cu", "2a", 0.5953, 0, 0.5277], ["Ti", "2a", 0.4073, 0, 0.7986], ["Ti", "2a", 0.5979, 0, 0.2001], ["Ti", "2a", 0.6019, 0, 0.8592], ["O", "2a", 0.0867, 0, 0.5253], ["O", "2a", 0.104, 0, 0.1952], ["O", "2a", 0.1039, 0, 0.8676], ["O", "2a", 0.3029, 0, 0.4277], ["O", "2a", 0.3046, 0, 0.1129], ["O", "2a", 0.3118, 0, 0.7448], ["O", "2a", 0.4021, 0, 0.9582], ["O", "2a", 0.4121, 0, 0.3053], ["O", "2a", 0.4176, 0, 0.6316], ["O", "2a", 0.5056, 0, 0.1572], ["O", "2a", 0.5058, 0, 0.8394], ["O", "2a", 0.5956, 0, 0.3608], ["O", "2a", 0.5973, 0, 0.696], ["O", "2a", 0.6045, 0, 0.0322], ["O", "2a", 0.7005, 0, 0.905], ["O", "2a", 0.703, 0, 0.2215], ["O", "2a", 0.713, 0, 0.5668], ["O", "2a", 0.9047, 0, 0.1359], ["O", "2a", 0.9077, 0, 0.7946], ["O", "2a", 0.9173, 0, 0.4664]], "relaxed_in": "r²SCAN", "starting_structure": "a calculated one from the Materials Project"}, "ground_state": {"method": "r²SCAN", "program": "dft", "energy_above_hull_meV_per_atom": 15, "band_gap_eV": 0.35, "magnetic_order": "antiferromagnetic"}, "notes_on_the_results": {"notes": ["The remaining notes are on the crystal's structure and ground state.", "The crystal's relaxation began in space group P1 with 35 atoms in the primitive cell, and ended within 0.03 Å of the higher symmetry of space group Cm."]}, "run_times": {"this_property": ["HSE06 single point with band energies (70 atoms, 6 k-points, bands at 3 k-points, spin-polarised): 3.0 min on 32 vCPUs (AMD EPYC)."]}}